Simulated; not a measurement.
{"formula": "GaSnSbO6", "space_group": "P-31c", "property": "Seebeck coefficient against doping and temperature", "of": {"carriers": "electrons"}, "method": {"name": "Boltzmann equation at a constant relaxation time, on HSE06's bands with spin–orbit coupling, as our own script fitted them to its levels and r²SCAN's", "program": "The DFT code and BoltzTraP2 26.3.1", "known_error": "In our only tests with gaps over 1 eV in r²SCAN, on three oxides and TiCoSb, whose gaps reach 2.2 eV, it fell short of all 14 measured coefficients, typically by a third."}, "notes": ["BoltzTraP2 interpolated the bands from 150 k-points that symmetry leaves distinct, and misses further points near the edges by about 4 meV.", "Each mass is that of one parabolic band with as many electrons and the same conductivity or Seebeck coefficient.", "The values without an axis are for grains of all orientations side by side.", "While one sign of carrier conducts, the coefficient depends on how the relaxation time changes with energy, and not on its length. The second set of values has scattering in proportion to the density of states, which in doped crystals missed measurements by more, nearly always falling short, and sometimes had the wrong sign.", "The highest power factor is sought among the dopings of 10¹⁷ to 10²¹ per cm³ that give the coefficient the carriers' own sign, and leave the Fermi level within 0.5 eV of the gap.", "Doping only moves the Fermi level in the static crystal's bands, which is crude at 10²¹ per cm³. Phonon drag and polarons are left out, and whether the crystal can be so doped or so heated isn't calculated.", "The remaining notes are on the crystal's structure and ground state.", "The gap of an oxide of Zn, Cd, In or tetravalent Sn in r²SCAN is often half the real one."], "caution": "Some of these results are doubtful; see the notes after them.", "structure": {"cell": {"a": 5.071, "c": 8.902}, "sites": [["Ga", "2c", "1/3", "2/3", 0.25], ["Sn", "2b", 0, 0, 0], ["Sb", "2d", "2/3", "1/3", 0.25], ["O", "12i", 0.0008, 0.3435, 0.1304]], "relaxed_in": "r²SCAN", "starting_structure": "a calculated one from the Alexandria database"}, "values": {"net_doping_per_cm3": [1e+18, 1e+19, 1e+20, 1e+21], "seebeck_coefficient_microvolt_per_K": {"300 K": [-305, -129, -33, null], "600 K": [-394, -204, -65, null], "900 K": [-447, -254, -94, null]}, "seebeck_coefficient_with_scattering_by_density_of_states_microvolt_per_K": {"300 K": [-257, -95, -17, null], "600 K": [-346, -161, -37, null], "900 K": [-397, -206, -58, null]}, "seebeck_coefficient_by_axis_microvolt_per_K": {"a": {"300 K": [-305, -130, -33, null], "600 K": [-394, -205, -65, null], "900 K": [-448, -254, -95, null]}, "c": {"300 K": [-305, -129, -32, null], "600 K": [-394, -204, -64, null], "900 K": [-446, -253, -94, null]}}, "conductivity_over_relaxation_time_1e18_per_ohm_m_s": {"300 K": [0.12, 1.2, 11, null], "600 K": [0.12, 1.2, 11, null], "900 K": [0.11, 1.1, 10, null]}, "conductivity_over_relaxation_time_by_axis_1e18_per_ohm_m_s": {"a": {"300 K": [0.12, 1.2, 11, null], "600 K": [0.12, 1.2, 11, null], "900 K": [0.12, 1.1, 11, null]}, "c": {"300 K": [0.12, 1.2, 10, null], "600 K": [0.11, 1.1, 10, null], "900 K": [0.11, 1.1, 10, null]}}, "fermi_level_above_the_conduction_band_bottom_eV": {"300 K": [-0.02, 0.06, 0.32, null], "600 K": [-0.1, 0.03, 0.31, null], "900 K": [-0.21, -0.01, 0.3, null]}, "conductivity_mass_in_electron_masses": {"300 K": [0.23, 0.24, 0.26, null], "600 K": [0.24, 0.24, 0.27, null], "900 K": [0.25, 0.25, 0.27, null]}, "seebeck_mass_in_electron_masses": {"300 K": [0.23, 0.23, 0.24, null], "600 K": [0.23, 0.23, 0.24, null], "900 K": [0.23, 0.23, 0.24, null]}, "highest_power_factor_over_relaxation_time_1e10_W_per_m_K2_s": {"300 K": 2.0, "600 K": 5.5, "900 K": 9.8}, "doping_at_that_power_factor_per_cm3": {"300 K": 1e+19, "600 K": 3e+19, "900 K": 5e+19}, "seebeck_coefficient_at_that_power_factor_microvolt_per_K": {"300 K": -129, "600 K": -135, "900 K": -134}, "gap_of_these_bands_eV": 3.0}, "ground_state": {"method": "r²SCAN", "program": "dft", "energy_above_hull_meV_per_atom": 50, "magnetic_order": "none"}, "notes_on_the_results": {"notes": ["The bands are r²SCAN's, corrected by a fit to HSE06's own levels at 50 k-points. Near the edges the fit misses a point that is left out of it by about 12 meV, on average.", "The bands have a gap of 3.00 eV, against a gap of 1.95 eV in r²SCAN with spin–orbit coupling.", "Within 0.3 eV of their bottom, the conduction bands have minima at Γ (one valley). Near the valence band's top the fit misses one of HSE06's own levels by 33 meV.", "A null Seebeck coefficient at one doping is where the Fermi level would lie over 0.5 eV beyond the gap, which wasn't calculated."]}, "run_times": {"this_property": ["r²SCAN+SOC single point with band energies, 6 runs (18 atoms, 48 k-points): from 10 s (bands at 8 k-points) to 42 s (bands at 91 k-points) on 16 vCPUs (Intel Xeon), summing to 2.3 min.", "Gaussian-process model of a hybrid's correction to the bands, 4 runs: 2 s each on 4 vCPUs, summing to 8 s.", "HSE06+SOC single point with band energies, 6 runs (18 atoms, 32 k-points, light settings): from 3.0 min (bands at 6 k-points) to 7.7 min (bands at 9 k-points) on 16 vCPUs (Intel Xeon), summing to 26 min.", "BoltzTraP2, band interpolation and Boltzmann transport (18 atoms, 15 bands, 150 irreducible k-points): 7 s on 4 vCPUs (Intel Xeon).", "BoltzTraP2, band interpolation and search for valleys (18 atoms, 15 bands, 150 irreducible k-points): 3 s on 4 vCPUs (Intel Xeon).", "Together these used 7.5 vCPU-hours."]}}